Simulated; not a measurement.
{"title": "In dissolved in Ni₃Si", "series": ["Guests in Ni₃Si, between the sites", "Guests in Ni₃Si, on the Ni site", "Guests in Ni₃Si, on the Si site", "In in silicides, between the sites", "In in silicides, on a metal's site", "In in silicides, on a non-metal's site"], "method": "Plane-wave PAW DFT in our DFT code, in a neutral periodic cell of the ideal crystal, of fixed size, at 0 K, with no zero-point energy or spin–orbit coupling. The learned potential PET-MAD-S 1.6 proposed starting structures, and gives none of the values. r²SCAN relaxed them with quicker settings: a 2×2×2 k-mesh, a smearing of 0.2 eV, coarser grids, larger cores for a host's late metals, and plane waves that fade out around 390 eV. r²SCAN's energies are single points at those structures, on a 7×7×7 mesh (interpolated from a coarser one) with that cutoff at 510 eV and a search for lower electronic and magnetic states, and are extrapolated from a smearing of 0.1 eV to none. PBEsol, RPBE and optB86b-vdW gave single points on the coarse mesh, with spin only where r²SCAN has moments and with those structures stretched to each one's own lattice, and take r²SCAN's correction for the mesh.", "definitions": "A solution energy is that of putting one guest atom in the crystal, and is positive where that costs energy. The guest comes from body-centred tetragonal In. A removed host atom goes to a reservoir at either of two limits. Each is where the host meets that pure element (face-centred cubic Ni; diamond-cubic Si) or, if that comes first, where the other element's vacancies cost nothing. Each method has its own limits, which are named as in r²SCAN. These are outer bounds, which ignore antisites, the host's other compounds and any that the guest would form. A relaxation volume is by how much the defect would swell a free crystal, from the cell's pressure. The strain energy is roughly what that swelling would take off the solution energy, and hasn't been taken off. A route's highest saddle includes the making of any vacancy, and so is its activation energy in equilibrium, along its easiest direction. Routes and sites that aren't listed aren't compared, and may be lower.", "known_errors": "These solution energies haven't been checked against measurements. Interstitials' barriers in compounds haven't been checked against measurements. In compounds, activation energies were on average 51% off the measured ones, and 9 of 10 were too high. That misses our mark for the values. In tests, a final mesh 1.6 times as dense moved 9 solution energies by 0.03 eV on average (0.9% of their size, and 0.06 eV at most). Cells of twice the size moved 15 solution energies by 0.05 eV on average (1.4% of their size, and 0.19 eV at most). VASP in our DFT code's place moved 9 solution energies by 0.01 eV on average (0.3% of their size, and 0.03 eV at most).", "doubts": ["Some of these results are doubtful; see the notes after them."], "host": {"name": "Ni₃Si", "structure": "Cu₃Au type", "space_group": "Pm-3m (221)", "r²SCAN lattice constants, Å": [3.464, 3.464, 3.464], "r²SCAN bulk modulus, GPa": 240, "supercell": "108 sites, at least 10.39 Å from their images", "formation energy, eV per atom": {"r²SCAN": -0.43, "PBEsol": -0.53, "RPBE": -0.43, "optB86b-vdW": -0.45}, "r²SCAN mean Bader charges, e": {"Ni": -0.16, "Si": 0.47}, "r²SCAN chemical potentials, in eV from the pure elements'": {"Ni-rich": {"Ni": 0.0, "Si": -1.74}, "Si-rich": {"Ni": -0.58, "Si": 0.0}}}, "sites": {"on the Ni site": {"solution energy, eV": {"against pure Ni": {"r²SCAN": 1.95, "PBEsol": 1.92, "RPBE": 1.91, "optB86b-vdW": 1.86}, "Ni-rich": {"r²SCAN": 1.95, "PBEsol": 1.92, "RPBE": 1.91, "optB86b-vdW": 1.86}, "Si-rich": {"r²SCAN": 1.37, "PBEsol": 1.21, "RPBE": 1.34, "optB86b-vdW": 1.26}}, "agreement": "r²SCAN, PBEsol, RPBE and optB86b-vdW put its value against pure Ni from 1.86 to 1.95 eV, a spread of 5% of r²SCAN's value.", "in r²SCAN": {"guest's nearest atoms' distances, Å": {"Ni": [2.51, 2.51, 2.51, 2.51, 2.51, 2.51, 2.51, 2.51], "Si": [2.67, 2.67, 2.67, 2.67]}, "guest's Bader charge, e": 0.48, "guest's Bader volume, Å³": 13.0, "guest's moment, μB": 0.0, "relaxation volume, Å³": 11.0, "those distances in the perfect crystal, Å": {"Si": [2.45, 2.45, 2.45, 2.45], "Ni": [2.45, 2.45, 2.45, 2.45, 2.45, 2.45, 2.45, 2.45]}, "guest's distance from the site, Å": 0.0, "largest move of a host atom, Å": 0.22, "strain energy of the fixed cell, eV": 0.08, "atoms around the guest (x y z from it, Å)": "Ni -1.77 0.00 1.77; Ni 0.00 1.77 -1.77; Ni 0.00 1.77 1.77; Ni -1.77 0.00 -1.77; Ni 0.00 -1.77 1.77; Ni 0.00 -1.77 -1.77; Ni 1.77 0.00 1.77; Ni 1.77 0.00 -1.77; Si -1.89 1.89 0.00; Si -1.89 -1.89 0.00; Si 1.89 -1.89 0.00; Si 1.89 1.89 0.00; Ni -3.45 0.00 0.00; Ni 0.00 3.45 0.00; Ni 0.00 -3.45 0.00; Ni 3.45 0.00 0.00; Ni 0.00 0.00 -3.47; Ni 0.00 0.00 3.47"}}, "on the Si site": {"solution energy, eV": {"against pure Si": {"r²SCAN": 2.01, "PBEsol": 2.2, "RPBE": 1.96, "optB86b-vdW": 1.93}, "Ni-rich": {"r²SCAN": 0.27, "PBEsol": 0.08, "RPBE": 0.25, "optB86b-vdW": 0.12}, "Si-rich": {"r²SCAN": 2.01, "PBEsol": 2.2, "RPBE": 1.96, "optB86b-vdW": 1.93}}, "agreement": "r²SCAN, PBEsol, RPBE and optB86b-vdW put its value against pure Si from 1.93 to 2.20 eV, a spread of 13% of r²SCAN's value.", "in r²SCAN": {"guest's nearest atoms' distances, Å": {"Ni": [2.55, 2.55, 2.55, 2.55, 2.55, 2.55, 2.55, 2.55, 2.55, 2.55, 2.55, 2.55]}, "guest's Bader charge, e": 0.58, "guest's Bader volume, Å³": 12.9, "guest's moment, μB": -0.02, "relaxation volume, Å³": 8.8, "those distances in the perfect crystal, Å": {"Ni": [2.45, 2.45, 2.45, 2.45, 2.45, 2.45, 2.45, 2.45, 2.45, 2.45, 2.45, 2.45]}, "guest's distance from the site, Å": 0.0, "largest move of a host atom, Å": 0.1, "strain energy of the fixed cell, eV": 0.05, "atoms around the guest (x y z from it, Å)": "Ni 0.00 1.80 -1.80; Ni 1.80 0.00 -1.80; Ni 1.80 0.00 1.80; Ni 1.80 1.80 0.00; Ni -1.80 0.00 -1.80; Ni 0.00 -1.80 1.80; Ni 0.00 -1.80 -1.80; Ni -1.80 1.80 0.00; Ni -1.80 0.00 1.80; Ni 0.00 1.80 1.80; Ni 1.80 -1.80 0.00; Ni -1.80 -1.80 0.00; Si 0.00 3.45 0.00; Si 0.00 0.00 -3.45; Si 3.45 0.00 0.00; Si -3.45 0.00 0.00; Si 0.00 0.00 3.45; Si 0.00 -3.45 0.00"}}, "added, as an interstitial": {"solution energy, eV": {"r²SCAN": 5.2, "PBEsol": 5.09, "RPBE": 4.63, "optB86b-vdW": 4.72}, "agreement": "r²SCAN, PBEsol, RPBE and optB86b-vdW put it from 4.63 to 5.20 eV, a spread of 11% of r²SCAN's value.", "in r²SCAN": {"form": "The guest is on a site of Ni, 0.1 Å from its centre. Empty or shared site: Ni (2.4 Å from the guest). An atom of Ni (2.6 Å from the guest) lies off the sites, 2.06 Å from an atom of Ni. An atom of Ni (2.6 Å from the guest) lies off the sites, 2.06 Å from an atom of Ni.", "guest's nearest atoms' distances, Å": {"Ni": [2.54, 2.54, 2.55, 2.55, 2.55, 2.55, 2.55, 2.57, 2.57], "Si": [2.71, 2.71, 2.72, 2.72]}, "guest's Bader charge, e": 0.63, "guest's Bader volume, Å³": 12.9, "guest's moment, μB": -0.01, "relaxation volume, Å³": 28.8, "atoms around the guest (x y z from it, Å)": "Ni 0.00 -1.87 -1.73; Ni 0.00 1.70 1.89; Ni -1.77 -1.83 0.04; Ni 1.77 -1.83 0.04; Ni -1.87 1.69 0.37; Ni 1.87 1.69 0.37; Ni 0.00 -1.81 1.80; Ni -1.03 1.65 -1.69; Ni 1.03 1.65 -1.69; Si -1.89 -0.08 1.95; Si 1.89 -0.08 1.95; Si 1.99 -0.29 -1.84; Si -1.99 -0.29 -1.84; Ni 0.00 3.33 0.00; Ni 0.00 -0.04 -3.36; Ni 3.48 -0.09 0.06; Ni -3.48 -0.09 0.06", "strain energy of the fixed cell, eV": 0.56}}}, "compared": {"Ni-rich": {"lowest of these sites": {"r²SCAN": "Si site", "PBEsol": "Si site", "RPBE": "Si site", "optB86b-vdW": "Si site"}, "each route's highest saddle over the guest on its lowest site, eV": {"as an interstitial": {"r²SCAN": 7.04, "PBEsol": 7.07, "RPBE": 6.18, "optB86b-vdW": 6.51}, "by Ni vacancies": {"r²SCAN": 4.01, "PBEsol": 4.28, "RPBE": 3.69, "optB86b-vdW": 3.94}}, "lowest of these routes": {"r²SCAN": "by Ni vacancies", "PBEsol": "by Ni vacancies", "RPBE": "by Ni vacancies", "optB86b-vdW": "by Ni vacancies"}}, "Si-rich": {"lowest of these sites": {"r²SCAN": "Ni site", "PBEsol": "Ni site", "RPBE": "Ni site", "optB86b-vdW": "Ni site"}, "each route's highest saddle over the guest on its lowest site, eV": {"as an interstitial": {"r²SCAN": 5.93, "PBEsol": 5.94, "RPBE": 5.09, "optB86b-vdW": 5.37}, "by Ni vacancies": {"PBEsol": 1.74, "RPBE": 1.46, "optB86b-vdW": 1.6}}, "lowest of these routes": {"r²SCAN": "by Ni vacancies", "PBEsol": "by Ni vacancies", "RPBE": "by Ni vacancies", "optB86b-vdW": "by Ni vacancies"}}}, "notes_on_the_results": {"doubts": ["With the quicker settings r²SCAN also found a structure 0.37 eV under the lowest interstitial, in which the defect has come apart or disordered the host. It isn't counted.", "The route as an interstitial has doubts, which its own record lists.", "The route by Ni vacancies has doubts, which its own record lists."]}, "run_times": ["r²SCAN relaxation of the perfect supercell, in our DFT code (108 atoms): 38 s on 16 vCPUs (AMD EPYC).", "r²SCAN single points at the full cutoff, on the fine mesh with a search for lower electronic states, and on the coarse mesh, in our DFT code, 5 runs (108 to 109 atoms): 44 to 80 s each on one H100.", "single points in PBEsol, RPBE, optB86b-vdW, in our DFT code, 4 runs (108 to 109 atoms): 11 to 29 s each on one H100.", "relaxations of a reference crystal or molecule in each functional, in our DFT code, 8 runs (1 to 8 atoms): 6 to 20 s each on 8 vCPUs (AMD EPYC).", "a search for single sites' forms with the learned potential PET-MAD-S 1.6, which only proposes structures, 2 runs (108 atoms): 166 to 186 s each on 4 vCPUs (AMD EPYC).", "r²SCAN relaxations of one site, in our DFT code, 2 runs (108 atoms): 83 to 120 s each on 8 vCPUs (Intel Xeon Platinum 8259CL, Intel Xeon Platinum 8488C).", "a search for forms and paths with the learned potential PET-MAD-S 1.6, which only proposes structures (109 atoms): 4,152 s on 8 vCPUs (Intel Xeon).", "a stretch of the search for the lowest path, which is many r²SCAN relaxations and elastic bands, in our DFT code (109 atoms): 255 s on one H100."]}